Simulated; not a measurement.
{"formula": "NaSnN", "space_group": "P6_3mc", "property": "spin–orbit splittings at the band edges", "method": {"name": "r²SCAN with spin–orbit coupling", "program": "dft", "known_error": "In our tests on 11 semiconductors with no atom heavier than tellurium, r²SCAN's split-off energies were typically 5% under the measured ones (in Carrier and Wei, arXiv:cond-mat/0403409), while its gaps are usually too narrow, and its spin splittings have had only one test against measurement (Sakano et al., arXiv:1205.3005)."}, "notes": ["The bands, and so the gap, were made self-consistent with spin–orbit coupling, with no atom moved.", "Coordinates of k are in the reciprocal axes of the conventional cell.", "The remaining notes are on the crystal's structure and ground state.", "One of its competing phases is an azide, and r²SCAN makes azides too stable beside N₂. So an azide can seem stable though the real one would release energy by giving off N₂.", "The gap in r²SCAN+rVV10 is typically 20 to 30% too narrow, by our tests."], "values": {"r²SCAN_gap_without_the_coupling_eV": 1.54, "r²SCAN_gap_with_the_coupling_eV": 1.53, "valence_top_at": "near k = (0.17, 0.15, 0)", "conduction_bottom_at": "Γ", "valence_spin_splitting_meV": 29, "conduction_spin_splitting_meV": 0, "conduction_spin_splitting_coefficient_α_eV_Å": 0.17}, "structure": {"cell": {"a": 3.32, "c": 10.806}, "sites": [["Na", "2b", "1/3", "2/3", 0], ["Sn", "2a", 0, 0, 0.2443], ["N", "2b", "1/3", "2/3", 0.6456]], "relaxed_in": "r²SCAN+rVV10", "starting_structure": "a measured one from the Crystallography Open Database"}, "ground_state": {"method": "r²SCAN+rVV10", "program": "dft", "energy_above_hull_meV_per_atom": 0, "magnetic_order": "none"}, "notes_on_the_results": {"notes": ["Without the coupling, neither edge is a threefold level that lies clear of the other bands, so no split-off energy is given.", "Spins at the valence edge: the band's two branches lie 29 meV apart. The edge is a valley away from the k-points at which time reversal makes them meet, so it has no linear coefficient. Of such points the band comes nearest to the edge at Γ, 279 meV lower, near which its branches part by 2αk, with α of 0.11 eV Å across [0 0 1] and next to nothing along it.", "Spins at the conduction edge: the band's two branches lie within 1 meV of each other. Near Γ they part by 2αk, with a linear coefficient α of 0.17 eV Å across [0 0 1] and next to nothing along it. The spins circle round the point at right angles to k, in Rashba's pattern. Their component along any one axis makes up at most 50% of their squared length, with each direction of k weighted by its splitting squared. Rashba's pattern makes up 100% of the spins' squared length, with the same weights."]}, "run_times": {"this_property": ["r²SCAN single point, 2 runs (6 atoms): 6 s (147 k-points) and 7 s (484 k-points) on 4 vCPUs (AMD EPYC).", "r²SCAN single point with band energies, 2 runs (6 atoms, 147 k-points): 7 s (bands at 18 k-points) and 8 s (bands at 70 k-points) on 4 vCPUs (AMD EPYC).", "r²SCAN+SOC single point with band energies (6 atoms, 147 k-points, with a search for the band edges over many further k-points): 6 s on 16 vCPUs (AMD EPYC).", "Together these used 3.5 vCPU-minutes."]}}